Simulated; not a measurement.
{"formula": "SrAl2O4", "space_group": "P6_3", "property": "point defect", "of": {"defect": "Si on Al's site", "site": ["Al", "6c", 0.0201, 0.3364, 0.7045]}, "method": {"name": "DD-RSH-CAM supercell at one k-point, with the atoms held where r²SCAN left them after a search in PBEsol, and corrected for its size", "program": "VASP 6.6.1, with our DFT code for the band gap and the permittivities, and pydefect 0.10.1 for the correction", "known_error": "Seventeen donors' levels were 0.19 eV from measured ones on average, but the six deeper than 0.1 eV were 0.4 off and the worst 1.7."}, "notes": ["Only the nearest neighbours are listed, so longer bonds may be left out.", "In our tests on nine oxides of Zn, Cd or main-group metals, DD-RSH-CAM's gap was always wider than the measured one, by 0.7 eV on average. So this gap may be too wide, and levels may lie nearer one edge or both than is given.", "The remaining notes are on the crystal's structure and ground state.", "A real form can lie above another if it is made at high pressure or temperature. DFT can also misrank two forms, as r²SCAN puts rutile above anatase, and hcp Co above bcc.", "The gap in r²SCAN is typically 20 to 30% too narrow, by our tests."], "caution": "Some of these results are doubtful; see the notes after them.", "structure": {"cell": {"a": 8.905, "c": 8.401}, "sites": [["Sr", "2a", 0, 0, 0], ["Sr", "2b", "1/3", "2/3", 0.0163], ["Sr", "2b", "1/3", "2/3", 0.478], ["Al", "6c", 0.016, 0.3391, 0.3122], ["Al", "6c", 0.0201, 0.3364, 0.7045], ["O", "6c", 0.0935, 0.5514, 0.2397], ["O", "6c", 0.0948, 0.3677, 0.5079], ["O", "6c", 0.1113, 0.231, 0.2202], ["O", "6c", 0.2081, 0.418, 0.8214]], "relaxed_in": "r²SCAN", "starting_structure": "a calculated one from the Materials Project"}, "values": {"host_band_gap_eV": 8.18, "stable_charges": [1, -1], "transition_levels": [{"charges": "+1/-1", "above_valence_band_eV": 7.59, "below_conduction_band_eV": 0.6}]}, "ground_state": {"method": "r²SCAN", "program": "our DFT code", "energy_above_hull_meV_per_atom": 7, "magnetic_order": "none"}, "notes_on_the_results": {"notes": ["Charges from +1 to −1 were calculated, in a supercell of 126 atoms whose images lie 12.2 Å apart. There, at one mean-value k-point, away from Γ, VASP relaxed 13 defect structures with PBEsol, and then, with r²SCAN, the best at each charge that the defect held. A relaxation stops, often at its first step in the second functional, once it is predicted to gain under 4 meV more in the first or 8 meV in the second, and that gain is counted. One that runs out of steps may have up to 50 meV left. The size correction (after Kumagai and Oba) uses a static permittivity of 10.0 to 10.1 by axis. Of two sites it is on the one that is lowest at a charge of +1, by 0.00 eV in PBEsol. Its other charges were started only there, and on another site its levels may differ.", "VASP then ran DD-RSH-CAM on three of the defect's structures and on the perfect cell, with the atoms held. Those are the states that were stable in r²SCAN or might become so, and the hybrid hasn't tested any other charge. The valence-band top is the perfect cell's highest level, moved by r²SCAN's step from its k-point to the true top, and the gap of 8.2 eV is DD-RSH-CAM's by our DFT code. DD-RSH-CAM's share of exact exchange falls from 100% at short range to 36% at long range, which is the inverse of the crystal's electronic permittivity, and is half way between at 0.4 Å.", "As the Fermi level rises through the gap, the defect's charge goes from +1 to −1. (+1/−1) lies 7.59 eV above the valence-band top and 0.60 eV below the conduction-band bottom. It takes more than one electron at once (negative U), and there the charge 0 lies 0.54 eV higher by a hydrogen-like estimate.", "Counting from the valence-band top, the study from r²SCAN's energies, in HSE06's gap of 5.8 eV, has (+1/−1) at 5.60 eV. That puts (+1/−1) 0.23 eV below HSE06's conduction-band bottom.", "At a charge of +1, it has 4 O at 1.63 Å, where Al had 4 O at 1.76 Å. At a charge of −1, it has 3 O at 1.72 Å, where Al had 4 O at 1.76 Å (of which 1 O is now 4.09 Å away), and lies 1.2 Å off the site, and one O atom has moved 1.4 Å away from the defect's site.", "At a charge of −1, DD-RSH-CAM leaves a force of 0.9 eV/Å, net of any in the perfect cell, on an atom, so that state might gain up to some tenths of an eV by relaxing.", "The remaining notes are on the crystal's structure and ground state.", "The crystal lies 7 meV per atom above another structure of this formula, a measured one (COD 2002284) in space group P2_1."]}, "run_times": {"this_property": ["Our DFT code, r²SCAN DFPT permittivity and Born charges with their ground state (42 atoms, 3×3×3 k-mesh, further k-points of its own for the field's response): 41 s on 16 vCPUs (AMD EPYC).", "Our DFT code, RPA@r²SCAN dielectric matrix at one q-point with its ground state (42 atoms, 1 k-point, 2,407 empty bands, 100 eV screening cutoff): 89 s on 16 vCPUs (AMD EPYC).", "Our DFT code, DD-RSH-CAM single point (42 atoms, 3×3×3 k-mesh): 4.0 min on 16 vCPUs (AMD EPYC).", "Our DFT code, r²SCAN single point (42 atoms, 3×3×3 k-mesh): 24 s on 4 vCPUs (AMD EPYC).", "Our DFT code, HSE06 single point (42 atoms, 3×3×3 k-mesh): 2.6 min on 16 vCPUs (AMD EPYC).", "Our DFT code, r²SCAN single point with band energies (42 atoms, 4×4×4 k-mesh, bands at 4 k-points): 15 s on 16 vCPUs (AMD EPYC).", "Our DFT code, r²SCAN DFPT Γ-point phonons, permittivity and Born charges with their ground state (42 atoms, 3×3×3 k-mesh, further k-points of its own for the field's response): 3.4 min on 16 vCPUs (AMD EPYC).", "pydefect, finite-size charge corrections, 14 runs: 2 to 3 s each on 4 vCPUs (AMD EPYC), summing to 37 s.", "Its runs, timed or not, include those on the perfect crystal, and the semilocal search for the defect's structures."]}}